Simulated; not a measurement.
{"formula": "Sr4AsNTe", "space_group": "Cmcm", "property": "dielectric response", "method": {"name": "r²SCAN perturbation theory for the field, and r²SCAN+rVV10 finite displacements for the vibrations, at 0 K", "program": "dft", "known_error": "In our tests against measurements, in r²SCAN, electronic permittivities of main-group and closed-shell compounds were typically 4% too high (65 crystals)."}, "notes": ["In our tests on crystals that have gaps under 1.5 eV and no Pb or Bi, the electronic permittivity was up to 40% off.", "The indices and the reflectance, at normal incidence, hold well below the gap and above the vibrations, and the polarisability is by Clausius and Mossotti's relation. A single permittivity is a mean over directions, and the single index and the reflectance follow from the mean electronic permittivity. The principal indices are listed lowest first, and the birefringence is their spread.", "Tensors have x along a and y in the plane of a and b, and a Born tensor is that of the atom at its site's listed position, with a row for each direction of the field. An element's sites are numbered in the structure's order.", "The listed frequencies are harmonic, at Γ and transverse, with each degenerate set given once, and a negative one is imaginary. Stability away from Γ wasn't calculated.", "The values leave out spin–orbit coupling.", "The remaining notes are on the crystal's structure and ground state.", "Without spin–orbit coupling, a narrow gap in r²SCAN+rVV10 of a compound of Sb, Te, Hg or Tl can be too wide as well as too narrow."], "caution": "Some of these results are doubtful; see the notes after them.", "structure": {"cell": {"a": 7.087, "b": 16.415, "c": 7.089}, "sites": [["Sr", "4c", 0, 0.0802, 0.25], ["Sr", "4c", 0, 0.4059, 0.25], ["Sr", "8d", 0.25, 0.25, 0], ["As", "4c", 0, 0.8861, 0.25], ["N", "4c", 0, 0.2529, 0.25], ["Te", "4c", 0, 0.6067, 0.25]], "relaxed_in": "r²SCAN+rVV10", "starting_structure": "a calculated one from the Alexandria database"}, "values": {"static_permittivity": null, "electronic_permittivity": 6.79, "ionic_permittivity": null, "refractive_index": 2.61, "principal_refractive_indices": [2.549, 2.631, 2.634], "birefringence": 0.085, "reflectance_below_the_gap": 0.198, "electronic_polarisability_Å3_per_formula_unit": 32.4, "static_permittivity_tensor": null, "electronic_permittivity_tensor": [[6.94, 0, 0], [0, 6.5, 0], [0, 0, 6.92]], "born_charges_e": [{"site": "Sr1", "mean": 2.42, "tensor": [[2.1, 0, 0], [0, 2.68, 0], [0, 0, 2.47]]}, {"site": "Sr2", "mean": 2.45, "tensor": [[2.55, 0, 0], [0, 2.6, 0], [0, 0, 2.21]]}, {"site": "Sr3", "mean": 2.36, "tensor": [[2.6, 0.12, 0.05], [0.09, 1.87, 0.15], [0.05, 0.15, 2.6]]}, {"site": "As", "mean": -3.12, "tensor": [[-3.12, 0, 0], [0, -3.06, 0], [0, 0, -3.18]]}, {"site": "N", "mean": -4.06, "tensor": [[-4.22, 0, 0], [0, -3.74, 0], [0, 0, -4.23]]}, {"site": "Te", "mean": -2.4, "tensor": [[-2.51, 0, 0], [0, -2.23, 0], [0, 0, -2.45]]}], "infrared_active_frequencies_cm-1": [-6, 22, 74, 75, 78, 88, 90, 92, 98, 121, 121, 127, 128, 153, 163, 166, 167, 236, 275, 342, 344], "permittivity_that_each_adds": null, "other_optical_frequencies_cm-1": [37, 58, 64, 73, 74, 89, 94, 95, 95, 99, 106, 107, 134, 148, 150, 281, 461, 463], "highest_polar_longitudinal_frequency_cm-1": 410}, "ground_state": {"method": "r²SCAN+rVV10", "program": "dft", "energy_above_hull_meV_per_atom": 13, "magnetic_order": "none"}, "notes_on_the_results": {"notes": ["The least direct gap is only 0.77 eV in r²SCAN+rVV10, whose gaps are usually too narrow, so the electronic permittivity and the figures that grow with it may be too large. In our tests r²SCAN's ε∞ was 7% above measurement in GaAs, but 29% in Cu₂O, whose band edge has d states.", "The static permittivity is too unsure to count as a result. A polar vibration, at 6i cm⁻¹, is too near zero to tell whether the crystal would distort, since for such a vibration a real frequency under 20 cm⁻¹ can't be told from an imaginary one. From the electrons and the real vibrations alone, the static permittivity would be 42.4 along a, 21.5 along b and 21.2 along c, with a mean of 28.3. That leaves out a polar vibration that came out imaginary or at zero, so a real crystal's value may be far higher for a field along that vibration's dipole.", "The lowest optical vibration's kinetic energy is 90% Sr and 10% As, and the highest one's 100% N.", "By site, the lowest vibration's kinetic energy is 61% Sr1, 22% Sr3 and 10% As.", "The structure's symmetry forbids piezoelectricity."]}, "run_times": {"this_property": ["r²SCAN+rVV10 finite-difference Γ-point phonons with their ground state, 2 runs (14 atoms): 6.5 min (120 k-points) and 25 min (420 k-points) on 16 vCPUs (Intel Xeon).", "r²SCAN DFPT permittivity and Born charges with their ground state (14 atoms, 120 k-points, further k-points of its own for the field's response): 2.1 min on 16 vCPUs (AMD EPYC).", "Together these used 9.0 vCPU-hours."]}}